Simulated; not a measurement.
{"formula": "Cs2TlZn2F7", "space_group": "I4/mmm", "property": "Bader charges", "method": {"name": "r²SCAN, with Bader's analysis of the density", "program": "our DFT code", "known_error": "In our tests on over 100 crystals, our DFT code's and VASP's mean charges of an element differed by 0.01 e in the median, and by about 0.3 e at most, in perchlorates, where our DFT code's match a calculation with all the electrons."}, "notes": ["A Bader charge is not an oxidation state: in a salt it's usually smaller, and in an alloy it also counts how the atoms share the space.", "Our own script averages the atoms' charges, and gives any maximum of the density on a bond between two like atoms of a non-metal or metalloid to those atoms.", "The values leave out spin–orbit coupling.", "The remaining notes are on the crystal's structure and ground state.", "Without spin–orbit coupling, the gap in r²SCAN of a halide of Tl or Pb is typically about 10% too narrow."], "structure": {"cell": {"a": 4.2, "c": 22.787}, "sites": [["Cs", "4e", 0, 0, 0.1845], ["Tl", "2a", 0, 0, 0], ["Zn", "4e", 0, 0, 0.4113], ["F", "2b", 0, 0, 0.5], ["F", "4e", 0, 0, 0.3238], ["F", "8g", 0, 0.5, 0.089]], "relaxed_in": "r²SCAN", "starting_structure": "a calculated one from the Alexandria database"}, "values": {"mean_charges_e": {"Cs": 0.9, "Tl": 0.89, "Zn": 1.51, "F": -0.82}, "mean_basin_volumes_Å3": {"Cs": 32.5, "Tl": 24.4, "Zn": 8.7, "F": 13.5}}, "ground_state": {"method": "r²SCAN", "program": "our DFT code", "energy_above_hull_meV_per_atom": 13, "magnetic_order": "none"}, "run_times": {"this_property": ["Our DFT code, r²SCAN single point with Bader charges (12 atoms, 243 k-points): 11 s on 4 vCPUs (Intel Xeon)."]}}